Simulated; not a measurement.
{"formula": "Y2MgVO6", "space_group": "R-3", "property": "refractive index and optical absorption", "method": {"name": "r²SCAN+U by independent particles, moved to HSE06's gap, without excitons, local fields, phonons or spin–orbit coupling", "program": "dft", "known_error": "We have no test on magnets, and in our tests on 54 other crystals with direct gaps over 1.2 eV, it missed the refractive index measured below the gap by 3% on average."}, "notes": ["The onsets share the error of HSE06's gap. In our tests on seven magnetic oxides of Ti or V, HSE06's gap was 0.9 to 2.2 eV wider than the measured one.", "Coordinates of k are in the reciprocal axes of the conventional cell.", "The remaining notes are on the crystal's structure and ground state.", "r²SCAN+U can choose the wrong magnetic order, or give one to a crystal that really has none.", "A U can give moments to a compound with one d electron that really has none, as it does the metal SrVO₃, and VO₂, whose ions really pair."], "caution": "Some of these results are doubtful; see the notes after them.", "values": {"refractive_index_at_long_wavelengths": 2.09, "electronic_permittivity": 4.38, "refractive_index_at_589_nm": 2.17, "birefringence_at_long_wavelengths": 0.023, "birefringence_at_589_nm": 0.003, "abbe_number": 13, "onset_of_direct_absorption_at_1_per_μm_eV": 2.92, "onset_above_band_gap_eV": 0.14, "onset_of_direct_absorption_at_10_per_μm_eV": 2.93, "direct_absorption_at_589_nm_per_μm": 0, "efficiency_of_an_ideal_solar_cell_0.5_μm_thick_by_direct_absorption_percent": 3.1}, "structure": {"cell": {"a": 5.466, "c": 12.835}, "sites": [["Y", "6c", 0, 0, 0.2571], ["Mg", "3a", 0, 0, 0], ["V", "3b", 0, 0, 0.5], ["O", "18f", 0.0146, 0.4123, 0.2499]], "relaxed_in": "r²SCAN+U (U = 1 eV on V)", "starting_structure": "a guess, made by putting other elements into another crystal's structure, and relaxing or resizing it with learned potentials"}, "ground_state": {"method": "r²SCAN+U", "program": "dft", "energy_above_hull_meV_per_atom": 70, "magnetic_order": "ferromagnetic"}, "notes_on_the_results": {"notes": ["Every transition is moved up by 1.62 eV, which makes the least direct gap 2.92 eV, as in HSE06. The band gap in HSE06 is 2.78 eV, and without phonons nothing is absorbed between the two.", "The transition across r²SCAN+U's least direct gap, at a point near k = (0.59, −0.21, 0.54), is weak: its Kane energy 2|p|²/m is 0.06 eV, as a mean over polarisations (0.04 across c and 0.12 along c). No transition at that point up to 3.0 eV higher has a mean Kane energy of 1 eV. But absorption is strong just above that gap, so the transition across the least direct gap doesn't describe the edge.", "Up to 10 eV, the mean ε₂, smoothed by 0.1 eV, has peaks of 2.1 at 3.0 eV and 2.7 at 5.7 eV.", "Sunlight (AM1.5G) offers 3.3 mA/cm² above the band gap of 2.78 eV, of which a film 500 nm thick on a mirror, with no reflection at its front, absorbs 1.4 by direct transitions. With only the radiative loss of a perfect absorber with that gap, a film's efficiency would be 3.1%. That is as uncertain as the absorption near the edge.", "The shift exceeds the gap that it corrects, so the strength of the absorption near the edge is uncertain. Where that absorption is strong, the index is uncertain too, even at long wavelengths. In a magnet one shift for all transitions is crude, and those within an ion's own shell, which colour many such crystals, are missing."]}, "run_times": {"this_property": ["HSE06 single point with band energies (10 atoms, 4×4×4 k-mesh, bands at 2 k-points, spin-polarised): 23 s on 16 vCPUs (AMD EPYC).", "r²SCAN+U single point with independent-particle optics (10 atoms, 8×8×8 k-mesh, 83 bands, k·p interpolation between the k-points, spin-polarised): 33 s on 16 vCPUs (AMD EPYC).", "r²SCAN+U single point with independent-particle optics (10 atoms, 8×8×8 k-mesh, 1 k-point for the optics, 28 empty bands, spin-polarised): 24 s on 16 vCPUs (AMD EPYC).", "Together these used 21 vCPU-minutes."]}}